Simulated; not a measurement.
{"formula": "Ti4Ni15Sb", "space_group": "P4/mmm", "property": "electric field gradients and quadrupole couplings", "method": {"name": "r²SCAN", "program": "our DFT code", "known_error": "In our tests on 74 crystals, 83 quadrupole couplings of various elements lay typically 10% from the measured ones, and within 25% four times in five, though small ones can be far off."}, "notes": ["The gradients are for atoms at rest. Vzz is the tensor's principal value of largest size. A coupling is the size of eQVzz/h, for the isotope's tabulated quadrupole moment Q (Stone, IAEA, INDC(NDS)-0833, 2021). A site's number counts its element's sites in the structure's order.", "Spin–orbit coupling is left out, which can move the gradients at and beside Sb. In our tests it moved some heavy elements' by next to nothing, and Bi's in Bi₂Se₃ by over half."], "caution": "Some of these results are doubtful; see the notes after them.", "structure": {"cell": {"a": 3.599, "c": 17.959}, "sites": [["Ti", "2g", 0, 0, 0.2038], ["Ti", "2g", 0, 0, 0.4011], ["Ni", "1c", 0.5, 0.5, 0], ["Ni", "2e", 0, 0.5, 0.5], ["Ni", "2h", 0.5, 0.5, 0.2043], ["Ni", "2h", 0.5, 0.5, 0.4015], ["Ni", "4i", 0, 0.5, 0.1066], ["Ni", "4i", 0, 0.5, 0.3032], ["Sb", "1a", 0, 0, 0]], "relaxed_in": "r²SCAN", "starting_structure": "a calculated one from the Alexandria database"}, "values": {"sites": {"Ti1": {"Vzz_1e21_V_per_m2": 0.17, "asymmetry": 0.0, "isotope": "49Ti", "quadrupole_coupling_size_MHz": 1.03, "highest_NQR_line_MHz": 0.222}, "Ti2": {"Vzz_1e21_V_per_m2": -0.34, "asymmetry": 0.0, "isotope": "49Ti", "quadrupole_coupling_size_MHz": 2.03, "highest_NQR_line_MHz": 0.435}, "Ni1": {"Vzz_1e21_V_per_m2": -4.37, "asymmetry": 0.0, "isotope": "61Ni", "quadrupole_coupling_size_MHz": 17.1, "highest_NQR_line_MHz": 8.56}, "Ni2": {"Vzz_1e21_V_per_m2": -3.53, "asymmetry": 0.06, "isotope": "61Ni", "quadrupole_coupling_size_MHz": 13.8, "highest_NQR_line_MHz": 6.92}, "Ni3": {"Vzz_1e21_V_per_m2": -3.95, "asymmetry": 0.0, "isotope": "61Ni", "quadrupole_coupling_size_MHz": 15.5, "highest_NQR_line_MHz": 7.74}, "Ni4": {"Vzz_1e21_V_per_m2": -3.52, "asymmetry": 0.0, "isotope": "61Ni", "quadrupole_coupling_size_MHz": 13.8, "highest_NQR_line_MHz": 6.89}, "Ni5": {"Vzz_1e21_V_per_m2": -4.06, "asymmetry": 0.22, "isotope": "61Ni", "quadrupole_coupling_size_MHz": 15.9, "highest_NQR_line_MHz": 8.02}, "Ni6": {"Vzz_1e21_V_per_m2": -3.47, "asymmetry": 0.06, "isotope": "61Ni", "quadrupole_coupling_size_MHz": 13.6, "highest_NQR_line_MHz": 6.81}, "Sb": {"Vzz_1e21_V_per_m2": 4.14, "asymmetry": 0.0, "Vzz_axis": "along c", "isotope": "121Sb", "quadrupole_coupling_size_MHz": 54.3, "highest_NQR_line_MHz": 16.3}}}, "ground_state": {"method": "r²SCAN", "program": "our DFT code", "energy_above_hull_meV_per_atom": 18, "magnetic_order": "none"}, "notes_on_the_results": {"notes": ["By Löwdin's projections, Sb's p orbital along the axis of Vzz holds 1.25 electrons, and the two across it 1.23 each on average. These counts move charge from anions to cations, so they compare only between sites with like neighbours, and to about 0.03 electron. In our tests an imbalance of under 0.2 electron followed the gradient poorly.", "The gradient at Ni1, Ni2, Ni3, Ni4, Ni5 and Ni6 is less sure than the known error says. In our repeats of gradients over 0.3 × 10²¹ V/m² that passed our other checks, our DFT code's and VASP's sizes differed by over a quarter at 17 of 48 sites of Ni and 12 of 44 of Ir, against 4% of all others.", "At Ti1, Ti2, Ni1, Ni2, Ni3, Ni4, Ni5 and Ni6, a coarser mesh of k-points may change the gradient by up to a quarter, or by 0.04 × 10²¹ V/m² where it is small."]}, "run_times": {"this_property": ["Our DFT code, r²SCAN single point with electric field gradients, 2 runs (20 atoms): 19 s (392 k-points) and 33 s (800 k-points) on 16 vCPUs (AMD EPYC).", "Our DFT code, r²SCAN single point (20 atoms, 900 k-points): 31 s on 16 vCPUs (AMD EPYC).", "Together these used 22 vCPU-minutes."]}}